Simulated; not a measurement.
{"formula": "Ag2RuBr4F2", "space_group": "C2/m", "property": "refractive index and optical absorption", "method": {"name": "r²SCAN+rVV10 by independent particles, moved to HSE06's gap, without excitons, local fields, phonons or spin–orbit coupling", "program": "dft", "known_error": "We have no test on magnets, and in our tests on 54 other crystals with direct gaps over 1.2 eV, it missed the refractive index measured below the gap by 3% on average."}, "notes": ["In a magnet one shift for all transitions is crude, and those within an ion's own shell, which colour many such crystals, are missing. Local fields would lower the index and the absorption most for light polarised perpendicular to its layers. In our tests on four layered semiconductors, that index less the one within the layers was 0.2 to 0.6 too high, so a large birefringence may be half the real one, and a small one many times too small or of the wrong sign.", "The onsets share the error of HSE06's gap. In our one test on a magnet of a 4d or 5d metal HSE06's gap was about 2 eV wider than the measured one, and in 44 magnetic insulators of 3d metals it missed by 0.7 eV on average.", "The remaining notes are on the crystal's structure and ground state.", "Without a U, the gap in r²SCAN+rVV10 of a compound with moments on an open d shell can be several times too narrow.", "r²SCAN+rVV10 can choose the wrong magnetic order, or give one to a crystal that really has none."], "caution": "Some of these results are doubtful; see the notes after them.", "structure": {"cell": {"a": 9.799, "b": 7.372, "c": 5.397, "beta": 92.33}, "sites": [["Ag", "4i", 0.3629, 0, 1.129], ["Ru", "2a", 0, 0, 0], ["Br", "8j", 0.1239, 0.238, 0.2468], ["F", "4i", 0.1375, 0, 0.768]], "relaxed_in": "r²SCAN+rVV10", "starting_structure": "a calculated one from the Alexandria database"}, "values": {"refractive_index_at_long_wavelengths": 2.32, "electronic_permittivity": 5.39, "refractive_index_at_589_nm": 2.74, "refractive_index_at_589_nm_by_polarisation": {"at 31° from c": 2.43, "at 33° from a": 2.75, "along b": 3.01}, "birefringence_at_long_wavelengths": 0.24, "birefringence_at_589_nm": 0.578, "abbe_number": null, "onset_of_direct_absorption_at_1_per_μm_eV": 2.12, "onset_above_band_gap_eV": 0.05, "onset_of_direct_absorption_at_10_per_μm_eV": 2.36, "direct_absorption_at_589_nm_per_μm": 0.61, "efficiency_of_an_ideal_solar_cell_0.5_μm_thick_by_direct_absorption_percent": 20.0}, "ground_state": {"method": "r²SCAN+rVV10", "program": "dft", "energy_above_hull_meV_per_atom": 71, "magnetic_order": "antiferromagnetic"}, "notes_on_the_results": {"notes": ["Every transition is moved up by 0.98 eV, which makes the least direct gap 2.07 eV, as in HSE06. That is also its band gap.", "The transition across r²SCAN+rVV10's least direct gap is forbidden or nearly so: its Kane energy 2|p|²/m is under 0.01 eV. No transition at that point up to 3.0 eV higher has a mean Kane energy of 1 eV.", "Some polarisation reaches 1 per μm at 2.10 eV, and at 2.29 eV all of them do, a spread of 0.20 eV. The first polarisation lies along b and the last at 43° from c, 90° apart.", "Up to 9 eV, the mean ε₂, smoothed by 0.1 eV, has peaks of 3.0 at 2.6 eV, 2.4 at 3.2 eV and 6.0 at 5.2 eV.", "Light of 589 nm lies above the direct gap, so the index there is the real part of a complex one, which we haven't tested and which can change fast with the wavelength. The mean index rises by 0.2244 from 656 to 486 nm, for an Abbe number of 7.8, which doesn't count, since the crystal absorbs at or near those wavelengths.", "Sunlight (AM1.5G) offers 13.1 mA/cm² above the band gap of 2.07 eV, of which a film 500 nm thick on a mirror, with no reflection at its front, absorbs 12.3. With only the radiative loss of a perfect absorber with that gap, a film's efficiency would be 20.0%.", "The remaining notes are on the crystal's structure and ground state.", "The crystal's relaxation moved far from the starting structure.", "The ground state leaves out spin–orbit coupling, which is strong on Ru, and can change or remove the moments, and with them the order and any gap."]}, "run_times": {"this_property": ["HSE06 single point with band energies (18 atoms, 3×3×3 k-mesh, bands at 8 k-points, spin-polarised): 80 s on 16 vCPUs (Intel Xeon).", "r²SCAN+rVV10 single point with independent-particle optics (18 atoms, 96 k-points, 48-point k-mesh for the optics, 180 bands, k·p interpolation between the k-points, spin-polarised): 78 s on 16 vCPUs (Intel Xeon).", "r²SCAN+rVV10 single point with independent-particle optics (18 atoms, 96 k-points, 1 k-point for the optics, 36 empty bands, spin-polarised): 60 s on 16 vCPUs (Intel Xeon).", "Together these used 58 vCPU-minutes."]}}